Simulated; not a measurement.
{"material": "Ba(110) on Al-ended Ti₂AlC(0001) (211 MAX structure)", "family": "metal films on conducting carbides and nitrides", "design": {"metal": "Ba(110)", "substrate": "Ti2AlC(0001):Al"}, "interface": "Ba(110) on Al-ended Ti₂AlC(0001) (211 MAX structure)", "metal_structure": "bcc", "model": "A clean film on a clean face, at 0 K. It is strained to a common cell with at least six of its atoms to a layer, and never to a smaller one or a multiple of that, even where the two lattices match, so it usually meets the face at many different sites. The work of adhesion is the work to part them, or twice the metal's surface energy if that is less. The contact angle follows from it by the Young–Dupré equation.", "method": "r²SCAN+rVV10 with PAW at 450 eV, in the DFT code. The learned potential PET-MAD searched for the face's reconstruction and the film's placing, and DFT relaxed the lowest that it found, with the ceramic's lower half held and the film's outer layers rigid. There is no dipole correction. Each material's crystal and surface energy, and an insulator's band edges, were calculated once beforehand, and aren't among this design's timed runs.", "check_against_measurements": {"summary": "The work of adhesion was compared with published wetting, mostly read at second hand (Samsonov 1980, Xiao 1996, Nicholas 1998, Frage 2002, and others). Nearly all is of liquid drops, whose works were divided by 0.78, the median ratio of the liquids' measured tensions to the calculated surface energies. Only six pairs on these crystals were scored, too few for a verdict. Changes between Ag, Cu, Co and Ni on TiN were 0.89 J/m² off, against 1.68 for predicting none. The one change of substrate was 2.7 J/m² off, against a single doubtful angle for Co on ZrN, so the least change is supported only for a change of metal. On TiN and TiC, Ag, Cu, Co and Sn came out 0.5 to 1.2 J/m² too high. Pairs that reacted in the laboratory or were disputed were left out, though some are allowed here, such as Co on TiC. The angle was not scored, and the height is unchecked. Those six are all on the rock salt structure. Two that were found later, Cu on Mo₂C and Ag on Ti₂SnC, were missed by 0.1 and 0.2 J/m². The second was calculated to wet fully, so its value is just twice silver's surface energy. The other structures are unchecked, as are films of Sb, Bi and compounds.", "properties": {"work of adhesion": {"bar": "missed, with an error in a change of 1.30 J/m² where at most 0.45 was allowed, on 4 independent changes where 8 were needed", "least_change_taken_as_resolved": "1.5 J/m²"}}}, "warnings": ["This face's ending names its highest atoms, or an ionic crystal's highest cation, which needn't make up its whole outer plane."], "work_of_adhesion_J_per_m2": 0.8, "work_to_part_J_per_m2": 1.35, "work_to_part_before_sides_relax_J_per_m2": 1.56, "work_to_part_by_PET_MAD_J_per_m2": 1.34, "given_back_as_sides_relax_J_per_m2": {"film": 0.04, "ceramic": 0.17}, "contact_angle_degrees": 0, "metal_surface_energy_J_per_m2": 0.4, "ceramic_surface_energy_mean_of_both_faces_J_per_m2": 2.33, "first_layer_above_highest_ceramic_atom_angstrom": 2.82, "first_layer_to_nearest_ceramic_atom": {"Ba–Al": {"least_angstrom": 3.25, "mean_angstrom": 3.34, "film_atoms": 6, "film_atoms_near_the_least": 6, "near_means_within_angstrom": 0.35}, "Ba–Ti": {"least_angstrom": 5.21, "mean_angstrom": 5.33, "film_atoms": 6, "film_atoms_near_the_least": 6, "near_means_within_angstrom": 0.35}, "Ba–C": {"least_angstrom": 6.12, "mean_angstrom": 6.48, "film_atoms": 6, "film_atoms_near_the_least": 1, "near_means_within_angstrom": 0.35}}, "in_the_top_angstrom_of_a_cell_of_the_bare_face": "1 Al", "area_angstrom2": 104.7, "film_principal_strains": [0.0259, -0.0414], "angle_as_laid_between_film_shortest_in_plane_bond_and_face_shortest_repeat_degrees": 12.2, "k_mesh": [3, 2, 1], "crystals": ["Ti₂AlC is indexed in P63/mmc, with a = 3.049 Å, c = 13.687 Å, as DFT relaxed it. It started from the Materials Project's entry mp-12990, which PET-MAD relaxed first."], "structure_relaxed_by_PET_MAD": {"cell_angstrom": [[7.624, -2.641, 0.0], [1.525, 13.204, 0.0], [0.0, 0.0, 36.108]], "elements": ["Al", "Al", "Al", "Al", "Al", "Al", "Al", "Al", "Al", "Al", "Al", "Al", "Al", "Ti", "Ti", "Ti", "Ti", "Ti", "Ti", "Ti", "Ti", "Ti", "Ti", "Ti", "Ti", "Ti", "C", "C", "C", "C", "C", "C", "C", "C", "C", "C", "C", "C", "C", "Ti", "Ti", "Ti", "Ti", "Ti", "Ti", "Ti", "Ti", "Ti", "Ti", "Ti", "Ti", "Ti", "Al", "Al", "Al", "Al", "Al", "Al", "Al", "Al", "Al", "Al", "Al", "Al", "Al", "Ti", "Ti", "Ti", "Ti", "Ti", "Ti", "Ti", "Ti", "Ti", "Ti", "Ti", "Ti", "Ti", "C", "C", "C", "C", "C", "C", "C", "C", "C", "C", "C", "C", "C", "Ti", "Ti", "Ti", "Ti", "Ti", "Ti", "Ti", "Ti", "Ti", "Ti", "Ti", "Ti", "Ti", "Ba", "Ba", "Ba", "Ba", "Ba", "Ba", "Ba", "Ba", "Ba", "Ba", "Ba", "Ba", "Ba", "Ba", "Ba", "Ba", "Ba", "Ba", "Ba", "Ba", "Ba", "Ba", "Ba", "Ba"], "positions_angstrom": [[7.684, 5.984, 16.974], [3.022, 8.998, 16.966], [5.979, 3.492, 16.751], [1.5, 6.091, 16.988], [4.718, 6.089, 16.952], [7.653, 0.902, 17.023], [3.126, 3.68, 16.796], [6.028, -1.877, 16.826], [1.492, 0.843, 17.033], [4.539, 0.899, 17.046], [5.912, 8.851, 16.92], [1.531, 11.508, 16.946], [4.661, 11.486, 16.771], [1.513, 9.686, 14.644], [4.563, 9.694, 14.617], [7.617, 4.386, 14.636], [3.053, 7.041, 14.698], [6.103, 7.034, 14.648], [1.517, 4.402, 14.634], [4.58, 4.413, 14.587], [7.618, -0.889, 14.664], [3.056, 1.764, 14.671], [6.093, 1.743, 14.634], [7.6, 9.671, 14.628], [3.04, 12.326, 14.648], [4.578, -0.875, 14.616], [3.039, 10.566, 13.474], [6.092, 10.563, 13.457], [1.528, 7.917, 13.5], [4.567, 7.916, 13.494], [7.616, 7.916, 13.484], [3.043, 5.29, 13.478], [6.105, 5.282, 13.46], [1.525, 2.635, 13.498], [4.571, 2.634, 13.468], [7.618, 2.635, 13.475], [7.616, -2.642, 13.485], [3.042, 0.005, 13.485], [6.102, -0.007, 13.478], [7.628, 6.158, 12.332], [3.043, 8.795, 12.341], [6.098, 3.515, 12.318], [1.525, 6.164, 12.338], [4.568, 6.168, 12.331], [7.625, 0.872, 12.336], [3.042, 3.517, 12.33], [6.099, -1.764, 12.325], [1.52, 0.881, 12.343], [4.569, 0.878, 12.331], [6.09, 8.795, 12.328], [1.517, 11.442, 12.331], [4.564, 11.447, 12.323], [1.525, 9.683, 10.059], [4.574, 9.683, 10.059], [7.624, 4.401, 10.059], [3.049, 7.042, 10.059], [6.099, 7.042, 10.059], [1.525, 4.401, 10.059], [4.574, 4.401, 10.059], [7.624, -0.88, 10.059], [3.049, 1.761, 10.059], [6.099, 1.761, 10.059], [7.624, 9.683, 10.059], [3.049, 12.324, 10.059], [4.574, -0.88, 10.059], [7.623, 6.161, 7.792], [3.049, 8.802, 7.792], [6.098, 3.52, 7.792], [1.524, 6.161, 7.792], [4.573, 6.161, 7.792], [7.623, 0.88, 7.792], [3.049, 3.52, 7.792], [6.098, -1.761, 7.792], [1.524, 0.88, 7.792], [4.573, 0.88, 7.792], [6.098, 8.802, 7.792], [1.524, 11.443, 7.792], [4.573, 11.443, 7.792], [3.049, 10.563, 6.618], [6.098, 10.563, 6.618], [1.524, 7.922, 6.618], [4.574, 7.922, 6.618], [7.623, 7.922, 6.618], [3.049, 5.281, 6.618], [6.098, 5.281, 6.618], [1.524, 2.641, 6.618], [4.574, 2.641, 6.618], [7.623, 2.641, 6.618], [9.148, 10.563, 6.618], [3.049, -0.0, 6.618], [6.098, -0.0, 6.618], [1.524, 9.683, 5.5], [4.574, 9.683, 5.5], [7.623, 4.401, 5.5], [3.049, 7.042, 5.5], [6.098, 7.042, 5.5], [1.524, 4.401, 5.5], [4.574, 4.401, 5.5], [7.623, -0.88, 5.5], [3.049, 1.761, 5.5], [6.098, 1.761, 5.5], [7.623, 9.683, 5.5], [3.049, 12.324, 5.5], [4.574, -0.88, 5.5], [2.604, 2.703, 19.815], [6.29, -0.751, 19.837], [3.191, 7.127, 19.832], [6.799, 3.541, 19.812], [3.724, 11.527, 19.817], [7.397, 7.927, 19.787], [4.465, 0.953, 23.484], [0.405, 0.067, 23.494], [4.978, 5.334, 23.494], [0.9, 4.461, 23.516], [5.492, 9.74, 23.484], [1.422, 8.867, 23.522], [2.696, 2.725, 27.066], [6.254, -0.796, 27.066], [3.204, 7.126, 27.066], [6.762, 3.605, 27.066], [3.712, 11.528, 27.066], [7.27, 8.007, 27.066], [4.475, 0.964, 30.608], [0.409, 0.084, 30.608], [4.983, 5.366, 30.608], [0.917, 4.486, 30.608], [5.491, 9.767, 30.608], [1.426, 8.887, 30.608]]}, "structure_relaxed_by_DFT": {"cell_angstrom": [[7.624, -2.641, 0.0], [1.525, 13.204, 0.0], [0.0, 0.0, 36.108]], "elements": ["Al", "Al", "Al", "Al", "Al", "Al", "Al", "Al", "Al", "Al", "Al", "Al", "Al", "Ti", "Ti", "Ti", "Ti", "Ti", "Ti", "Ti", "Ti", "Ti", "Ti", "Ti", "Ti", "Ti", "C", "C", "C", "C", "C", "C", "C", "C", "C", "C", "C", "C", "C", "Ti", "Ti", "Ti", "Ti", "Ti", "Ti", "Ti", "Ti", "Ti", "Ti", "Ti", "Ti", "Ti", "Al", "Al", "Al", "Al", "Al", "Al", "Al", "Al", "Al", "Al", "Al", "Al", "Al", "Ti", "Ti", "Ti", "Ti", "Ti", "Ti", "Ti", "Ti", "Ti", "Ti", "Ti", "Ti", "Ti", "C", "C", "C", "C", "C", "C", "C", "C", "C", "C", "C", "C", "C", "Ti", "Ti", "Ti", "Ti", "Ti", "Ti", "Ti", "Ti", "Ti", "Ti", "Ti", "Ti", "Ti", "Ba", "Ba", "Ba", "Ba", "Ba", "Ba", "Ba", "Ba", "Ba", "Ba", "Ba", "Ba", "Ba", "Ba", "Ba", "Ba", "Ba", "Ba", "Ba", "Ba", "Ba", "Ba", "Ba", "Ba"], "positions_angstrom": [[7.762, 5.739, 17.038], [2.946, 9.19, 16.968], [5.924, 3.394, 16.773], [1.62, 5.991, 16.982], [4.695, 5.957, 16.995], [7.747, 0.902, 16.941], [3.1, 3.588, 16.706], [5.885, -1.907, 16.865], [1.572, 0.992, 16.987], [4.517, 0.866, 16.973], [5.655, 8.858, 16.998], [1.731, 11.727, 16.941], [4.606, 11.551, 16.718], [1.501, 9.702, 14.668], [4.554, 9.722, 14.618], [7.615, 4.352, 14.658], [3.052, 7.048, 14.724], [6.104, 7.028, 14.698], [1.519, 4.388, 14.597], [4.578, 4.393, 14.578], [7.613, -0.887, 14.653], [3.056, 1.759, 14.611], [6.099, 1.73, 14.603], [7.602, 9.676, 14.654], [3.054, 12.355, 14.602], [4.575, -0.863, 14.585], [3.023, 10.572, 13.476], [6.093, 10.563, 13.464], [1.523, 7.919, 13.536], [4.57, 7.92, 13.537], [7.606, 7.917, 13.526], [3.048, 5.298, 13.482], [6.11, 5.285, 13.492], [1.518, 2.63, 13.468], [4.576, 2.631, 13.444], [7.622, 2.626, 13.463], [7.606, -2.641, 13.482], [3.047, 0.01, 13.44], [6.107, -0.01, 13.458], [7.628, 6.158, 12.367], [3.038, 8.791, 12.37], [6.106, 3.523, 12.324], [1.531, 6.177, 12.352], [4.576, 6.18, 12.359], [7.626, 0.87, 12.318], [3.044, 3.523, 12.319], [6.095, -1.773, 12.327], [1.511, 0.883, 12.322], [4.576, 0.879, 12.308], [6.086, 8.786, 12.36], [1.502, 11.439, 12.346], [4.561, 11.439, 12.318], [1.525, 9.683, 10.059], [4.574, 9.683, 10.059], [7.624, 4.401, 10.059], [3.049, 7.042, 10.059], [6.099, 7.042, 10.059], [1.525, 4.401, 10.059], [4.574, 4.401, 10.059], [7.624, -0.88, 10.059], [3.049, 1.761, 10.059], [6.099, 1.761, 10.059], [7.624, 9.683, 10.059], [3.049, 12.324, 10.059], [4.574, -0.88, 10.059], [7.623, 6.161, 7.792], [3.049, 8.802, 7.792], [6.098, 3.52, 7.792], [1.524, 6.161, 7.792], [4.573, 6.161, 7.792], [7.623, 0.88, 7.792], [3.049, 3.52, 7.792], [6.098, -1.761, 7.792], [1.524, 0.88, 7.792], [4.573, 0.88, 7.792], [6.098, 8.802, 7.792], [1.524, 11.443, 7.792], [4.573, 11.443, 7.792], [3.049, 10.563, 6.618], [6.098, 10.563, 6.618], [1.524, 7.922, 6.618], [4.574, 7.922, 6.618], [7.623, 7.922, 6.618], [3.049, 5.281, 6.618], [6.098, 5.281, 6.618], [1.524, 2.641, 6.618], [4.574, 2.641, 6.618], [7.623, 2.641, 6.618], [9.148, 10.563, 6.618], [3.049, -0.0, 6.618], [6.098, -0.0, 6.618], [1.524, 9.683, 5.5], [4.574, 9.683, 5.5], [7.623, 4.401, 5.5], [3.049, 7.042, 5.5], [6.098, 7.042, 5.5], [1.524, 4.401, 5.5], [4.574, 4.401, 5.5], [7.623, -0.88, 5.5], [3.049, 1.761, 5.5], [6.098, 1.761, 5.5], [7.623, 9.683, 5.5], [3.049, 12.324, 5.5], [4.574, -0.88, 5.5], [2.752, 2.931, 19.888], [6.572, -0.744, 19.887], [3.308, 7.343, 19.921], [6.885, 3.666, 19.92], [3.985, 11.662, 19.904], [7.601, 7.99, 19.648], [4.546, 0.982, 23.576], [0.472, 0.11, 23.631], [5.038, 5.388, 23.632], [0.995, 4.509, 23.657], [5.565, 9.753, 23.591], [1.463, 8.929, 23.658], [2.709, 2.712, 27.192], [6.267, -0.809, 27.192], [3.217, 7.113, 27.192], [6.775, 3.592, 27.192], [3.726, 11.515, 27.192], [7.283, 7.994, 27.192], [4.488, 0.951, 30.734], [0.422, 0.071, 30.734], [4.996, 5.353, 30.734], [0.93, 4.472, 30.734], [5.504, 9.754, 30.734], [1.438, 8.874, 30.734]]}, "work_of_adhesion_is_capped": "The calculated work to part is larger than the metal's own work of cohesion, so the work of adhesion is the latter. The work to part is the interface's, and a margin of under about 0.1 J/m² doesn't settle which would break first.", "run_times": ["search of a film's placings with PET-MAD (128 atoms): 67 s on 16 vCPUs (AMD EPYC).", "r²SCAN+rVV10 relaxation of a slab, 5 runs (24 to 128 atoms): 26 to 1,586 s each on 16 vCPUs (AMD EPYC, Intel Xeon)."]}